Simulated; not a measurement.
{"formula": "Rb2CdZn2O4", "space_group": "C2/m", "property": "spin–orbit splittings at the band edges", "method": {"name": "r²SCAN with spin–orbit coupling", "program": "dft", "known_error": "In our tests on 11 semiconductors with no atom heavier than tellurium, r²SCAN's split-off energies were typically 5% under the measured ones (in Carrier and Wei, arXiv:cond-mat/0403409), while its gaps are usually too narrow, and its spin splittings have had only one test against measurement (Sakano et al., arXiv:1205.3005)."}, "notes": ["The bands, and so the gap, were made self-consistent with spin–orbit coupling, with no atom moved.", "The crystal has an inversion, which with time reversal keeps every level twofold, so no band's spins are split.", "Coordinates of k are in the reciprocal axes of the conventional cell.", "The remaining notes are on the crystal's structure and ground state.", "The gap of an oxide of Zn, Cd, In or tetravalent Sn in r²SCAN is often half the real one."], "values": {"r²SCAN_gap_without_the_coupling_eV": 1.68, "r²SCAN_gap_with_the_coupling_eV": 1.67, "valence_top_at": "near k = (0.94, 0, −0.47)", "conduction_bottom_at": "Γ", "valence_spin_splitting_meV": 0, "valence_spin_splitting_coefficient_α_eV_Å": 0, "conduction_spin_splitting_meV": 0, "conduction_spin_splitting_coefficient_α_eV_Å": 0}, "structure": {"cell": {"a": 13.864, "b": 3.394, "c": 6.435, "beta": 107.38}, "sites": [["Rb", "4i", 0.1257, 0, 0.5286], ["Cd", "2a", 0, 0, 0], ["Zn", "4i", 0.3276, 0, 1.0019], ["O", "4i", 0.2152, 0, 0.1601], ["O", "4i", 0.464, 0, 0.2006]], "relaxed_in": "r²SCAN", "starting_structure": "a calculated one from the Alexandria database"}, "ground_state": {"method": "r²SCAN", "program": "dft", "energy_above_hull_meV_per_atom": 13, "magnetic_order": "none"}, "notes_on_the_results": {"notes": ["Without the coupling, neither edge is a threefold level that lies clear of the other bands, so no split-off energy is given."]}, "run_times": {"this_property": ["r²SCAN+SOC single point with band energies (9 atoms, 80 k-points, with a search for the band edges over many further k-points): 20 s on 16 vCPUs (Intel Xeon)."]}}